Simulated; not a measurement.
{"formula": "Tl3AgI5", "space_group": "P-62c", "property": "orbital make-up of the electronic states", "method": {"name": "r²SCAN+rVV10, with Löwdin's projections of the states", "program": "our DFT code", "known_error": "In our tests on 61 crystals, our DFT code and VASP agreed within 0.05 eV on a centre and 1 point on a share nine times in ten, but another choice of orbitals often changes a share by 10 to 60% of itself, and typically moves a centre by 0.1 eV, or by 0.3 for an early metal's d and 0.7 for a metal's p."}, "notes": ["Our DFT code projects the states on free atoms' orbitals, made orthogonal by Löwdin's method, and our own script averages over energy, so counts and shares are approximate.", "A shell's centre is the mean energy of the middle 80% of its filled states, over all its element's atoms, and its marks are the means around their 10% and 90% points. Its count includes its share of the bonds, so a formally empty shell has one too.", "Energies are from the valence-band top, and states are counted down to −12 eV, or −17 for Tl 6s, Tl 6p and I 5p. A shell may have gaps between its marks, so its centre is a mean and needn't be a level. Weight in a distant band can pull a mark far out, and the centre too.", "The shares of the highest filled and the lowest empty state are means over any states that are degenerate with them. Those within 0.3 eV can differ, since a flatter band nearby can outweigh that state.", "The rest of the states lies in shells that aren't named, such as most elements' outer s, or in no orbital, as between the atoms. Most metals' empty p shells aren't projected on, so their neighbours' counts and shares take in part of that weight.", "These states are calculated without spin–orbit coupling, which would split I 5p and Tl 6p.", "The remaining notes are on the crystal's structure and ground state.", "r²SCAN+rVV10 puts Cu's and Ag's filled d levels too high, so such a compound's gap is typically 1 to 2 eV too narrow, and can close."], "structure": {"cell": {"a": 10.432, "c": 13.237}, "sites": [["Tl", "6g", 0.3725, 0, 0], ["Tl", "6h", 0.0268, 0.6369, 0.25], ["Ag", "4e", 0, 0, 0.1223], ["I", "4f", "1/3", "2/3", 0.1067], ["I", "4f", "1/3", "2/3", 0.6403], ["I", "6g", 0.7499, 0, 0], ["I", "6h", 0.2503, 0.0048, 0.25]], "relaxed_in": "r²SCAN+rVV10", "starting_structure": "a calculated one from the Materials Project"}, "values": {"filled_shells": {"Tl 6s": {"electrons_per_atom": 2.0, "centre_eV": -4.3, "lower_mark_eV": -5.5, "upper_mark_eV": -1.1}, "Tl 6p": {"electrons_per_atom": 1.0, "centre_eV": null, "lower_mark_eV": null, "upper_mark_eV": -1.1}, "Ag 4d": {"electrons_per_atom": 9.9, "centre_eV": -2.88, "lower_mark_eV": -3.6, "upper_mark_eV": -1.3}, "I 5p": {"electrons_per_atom": 5.2, "centre_eV": -1.89, "lower_mark_eV": -4.2, "upper_mark_eV": -0.6}}, "shares_within_0.3_eV_of_the_valence_band_top_percent": {"I 5p": 71, "Ag 4d": 18, "Tl 6s": 7, "Tl 6p": 2, "the rest": 1}, "shares_within_0.3_eV_of_the_conduction_band_bottom_percent": {"I 5p": 91, "Tl 6p": 4, "the rest": 5}, "shares_of_the_highest_filled_state_percent": {"I 5p": 71, "Ag 4d": 21, "Tl 6s": 6, "Tl 6p": 1, "the rest": 1}, "shares_of_the_lowest_empty_state_percent": {"I 5p": 88, "Tl 6p": 6, "Tl 6s": 1, "the rest": 5}}, "ground_state": {"method": "r²SCAN+rVV10", "program": "our DFT code", "energy_above_hull_meV_per_atom": 0, "magnetic_order": "none"}, "notes_on_the_results": {"notes": ["Part of Tl 6p lies far down, among the s bands, which pull its lower mark down to −12.3 eV, and can pull its centre too, which comes out at −4.08 eV, so neither is given as a value."]}, "run_times": {"this_property": ["Our DFT code, r²SCAN+rVV10 single point with density of states (36 atoms, 3×3×3 k-mesh, 180-point k-mesh for the density of states): 7.2 min on 16 vCPUs (Intel Xeon)."]}}